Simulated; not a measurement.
{"property": "capture of carriers at a defect's level", "host": "monoclinic HfO₂", "formula": "HfO2", "space_group": "P2_1/c", "defect": "an interstitial Hf", "symbol": "Hf_i", "level": "(+1/0)", "method": "Every value is calculated by DFT, and not measured, in our plane-wave PAW DFT code. Each is under its method's name: the screened hybrid HSE06; DD-r²SCAN, which is r²SCAN with a share of 1/ε∞ = 0.22 of unscreened exact exchange; the middle-range hybrid HISS; or plain r²SCAN, whose gap is too narrow. The cell has 144 sites, on r²SCAN's lattice, with one mean-value k-point and smooth cutoffs centred on 510 eV (HSE06 and HISS) and 540 eV (DD-r²SCAN and r²SCAN). Each charge's start came from a search of many sites, shapes and spins in r²SCAN and HSE06. HSE06 relaxed those starts. To find two states that a downhill path joins, one charge's structure is then given the other charge and relaxed. Each method relaxed both states at those spins, and followed each along the line through the minima, with closed shells kept unpolarised. Lower electronic states were searched for at both minima's structures, and not at the other points. The points take a looser SCF tolerance than the default, which moved a test's energy by under 0.2 meV. Where the carrier leaves its orbital on the defect, the difference of the two curves is extended as a straight line. Levels have Kumagai and Oba's correction (Phys. Rev. B 89, 195205), and count from that method's own band edges. The ions beyond the cell are added, as a second vibration that a point charge displaces, to the relaxation energies, Huang–Rhys factors, light, barriers and cross-sections. Cross-sections follow Alkauskas, Yan and Van de Walle (Phys. Rev. B 90, 075202), on each method's anharmonic curves. All take HSE06's electron–phonon coupling with the bands within 26 meV of the edge, uncorrected for the cell's charge, and a point charge's Sommerfeld factor at HSE06's harmonic mean mass. That analysis is by our own code. There is no spin–orbit coupling, dispersion term, vibrational entropy or narrowing of the gap by vibrations.", "lab_check": {"result": "This kind missed most of the marks that were set before it was compared with measurements. Only its levels passed. The figures are HSE06's, mostly for Si, Ge and GaN, and no gate oxide or silicon nitride was checked.", "levels": "Passed in HSE06 and DD-r²SCAN, and missed in the other two. 55 of 57 were found, and missed by 0.13 eV on average (10% of the gap), and by up to 0.67. DD-r²SCAN's missed by 0.13, HISS's by 0.18 and r²SCAN's by 0.28. Differences within a host missed by 0.14 eV, which is 90% of their mean size, though those over 0.2 eV had the right sign in 93% of pairs. The only three in oxides (Ga₂O₃ and ZnO) were all about 0.4 eV too shallow (34 to 71% of their depth). HSE06's gaps of GaN and AlN are 8% too narrow, and the other hybrids' 5 to 16% too wide. Oxides' gaps may be further off.", "relaxation_energies": "Missed. 20 were too large by 0.17 eV on average (53% of the measured mean), as an offset and not a factor, and the other hybrids' were larger still. In GaN about 0.07 eV of that comes from how the measured ones are defined. Changes within a host were good to 28%, and those over 0.1 eV had the right sign in 96% of pairs. Ten phonon energies were 37% too low, largely as they leave out the ions beyond the cell.", "light": "Missed. All 16 energies were too low, by 0.45 eV on average (17%; DD-r²SCAN's missed by 12% and HISS's by 11%) and by up to 1.3 in ZnO, though changes over 0.2 eV within a host all had the right sign. Ten widths in GaN were within 11% on average, but their order was unreliable.", "cross_sections": "Missed badly. 30 of 44 got a value. The 16 that release under three times their relaxation energy were off by a median factor of 10, and by up to 10⁵. The other 14 were off by a median factor of about 6,000, and by up to 10¹⁰ or more, nearly all too low, as were all 7 at attractive centres.", "barriers": "Missed. The cross-sections' own had a value for only 11, which missed by 0.02 eV on average, or as much as their size. Of the 16 classical barriers on the curves, 8 were under 0.1 eV, and the rest were 0.12 to 2.3 eV. So a high barrier or a small cross-section here doesn't show that the real capture is slow."}, "known_error": "A random sample, of 69 levels of 25 defects, was repeated in HSE06 in a cell about twice as large, at one k-point. In gaps over 2 eV the levels moved by 0.3% of the gap on average, the relaxation energies by 1.5% of their mean and the barriers by 5% of theirs. In narrower gaps those were 1.3%, 7% and 27%, the last mostly in a few cases. Cross-sections typically moved under twofold, but at worst by over 10⁵ (in Ge). By the later, fuller set of those repeats, about one in nine distances between the minima, and one in seven Huang–Rhys factors, moved by 10% or more. Searching 26 crossings in all coordinates changed their barriers by about 20% of their mean, and lowered 5 by over 0.1 eV. In a small cell, VASP's HSE06 repeated 172 sums of the two relaxation energies to 0.3% of their mean in the wider gaps, and to 0.5% in the narrower. In one more it ended in another electronic state, and was 55% higher. A barrier that rests on an extended curve is rough. Searching 47 defects again, with three times the random moves, found a state that was over 0.1 eV lower at 5 of their 154 stable charges (3%), all in oxides.", "definitions": "Q is the mass-weighted distance along the straight line from the higher charge's minimum (x = 0) to the lower's (x = 1). A charge's relaxation energy is its energy at the other's structure above its own minimum. Its phonon energy is from the cell's curvature along Q about that minimum, and its Huang–Rhys factor counts the phonons in its relaxation. A barrier on the curves is the least classical energy at which the two states meet, with the carrier at its band's edge. Tunnelling or a crossing off the line can make a real activation energy far lower, and a repulsive centre's field adds to it. Marcus's is (released − λ)²/4λ, for the mean relaxation energy λ, where the two are within twofold. A capture is inverted if it releases more than the final charge's relaxation energy. Light's energies are vertical ones, between the level and that band's edge. They're given where they lie in the gap and both charges keep the carrier on the defect, and don't show that it glows. A width is at half height, for a Gaussian. It takes one vibration along the line for all those in the cell, and so is narrower than they would give wherever soft and stiff ones both take part. A cross-section is for direct capture by many phonons alone, into one final structure, and is the coefficient over √(3kT/m), with the density-of-states mass. It leaves out capture through excited or hydrogen-like states, other vibrations, Auger capture and light, so a real one can be far larger. The carrier is taken to be in its band, though many oxides trap holes by themselves. A host's atom between the sites, with an empty site beside it, has sometimes just swung aside by about 1 Å, with its bonds whole. A small v is a vacancy.", "notes_with_values_in_HSE06_unless_they_name_another_method": ["In this host HSE06 traps a hole with no defect, about 0.11 eV from its band's edge. So a defect binds one only by as much as its level is deeper than that.", "Some of these results are doubtful; see the notes after them."], "band_gap_eV": {"HSE06": 5.72, "DD-r²SCAN": 6.58, "HISS": 6.58, "r²SCAN": 4.59}, "level_above_valence_band_eV": {"HSE06": 4.87, "DD-r²SCAN": 5.48, "HISS": 5.69, "r²SCAN": 3.91}, "distance_between_the_minima_u½Å": {"HSE06": 2.39, "DD-r²SCAN": 2.51, "HISS": 2.6, "r²SCAN": 11.23}, "longest_move_of_an_atom_Å": {"HSE06": 0.13, "DD-r²SCAN": 0.14, "HISS": 0.15, "r²SCAN": 0.7}, "part_of_each_relaxation_energy_from_ions_beyond_the_cell_eV": 0.28, "states": [{"charge": 1, "net_spin_μB": 1, "structure_in_HSE06": "One Hf lies between the sites, with 7 O at 2.12 to 2.48 Å and 2 Hf at 2.57 to 2.72 Å.", "relaxation_energy_eV": {"HSE06": 0.75, "DD-r²SCAN": 0.8, "HISS": 0.83, "r²SCAN": 0.77}, "phonon_energy_meV": {"HSE06": 26, "DD-r²SCAN": 27, "HISS": 26, "r²SCAN": 16}, "Huang_Rhys_factor": {"HSE06": 21.0, "DD-r²SCAN": 23.0, "HISS": 24.0, "r²SCAN": 34.0}}, {"charge": 0, "net_spin_μB": 0, "structure_in_HSE06": "One Hf lies between the sites, with 7 O at 2.11 to 2.60 Å and 2 Hf at 2.59 to 2.68 Å.", "relaxation_energy_eV": {"HSE06": 0.64, "DD-r²SCAN": 0.67, "HISS": 0.69, "r²SCAN": 0.7}, "phonon_energy_meV": {"HSE06": 24, "DD-r²SCAN": 24, "HISS": 24, "r²SCAN": 15}, "Huang_Rhys_factor": {"HSE06": 18.0, "DD-r²SCAN": 19.0, "HISS": 20.0, "r²SCAN": 32.0}}], "electron_capture": {"reaction": "Hf_i(+1) + e⁻ → Hf_i(0)", "centre": "attractive", "energy_released_eV": {"HSE06": 0.85, "DD-r²SCAN": 1.1, "HISS": 0.88, "r²SCAN": 0.68}, "barrier_on_the_curves_eV": {"HSE06": 0.02, "DD-r²SCAN": 0.09, "HISS": 0.02, "r²SCAN": 0.0}, "Marcus's_barrier_eV": {"HSE06": 0.01, "DD-r²SCAN": 0.05, "HISS": 0.0, "r²SCAN": 0.0}, "emitted_light_eV": {"HSE06": 0.2, "DD-r²SCAN": 0.43, "HISS": 0.2}, "absorbed_light_that_frees_the_carrier_eV": {"HSE06": 1.6, "DD-r²SCAN": 1.9, "HISS": 1.72, "r²SCAN": 1.45}, "doubts_on_the_cross_section": "A value over 2.7e-14 cm² passes what s-wave scattering allows at 300 K, so it only shows that the capture is very fast.", "direct_multiphonon_cross_section_at_300_K_cm²": {"HSE06": 2.7e-13, "DD-r²SCAN": 6.5e-14, "HISS": 3.2e-13}, "its_range_among_the_hybrids_in_decades": 0.7, "in_HSE06": {"coupling_eV_per_u½Å": 0.045, "coupling_taken_at": "Hf_i(0)", "Sommerfeld_factor_at_300_K": 10.0, "coefficient_at_300_K_cm³_per_s": 2.5e-06, "cross_section_cm²": {"150 K": 4.9e-13, "450 K": 1.9e-13}, "its_activation_energy_near_300_K_eV": -0.02}}, "hole_capture": {"reaction": "Hf_i(0) + h⁺ → Hf_i(+1)", "centre": "neutral", "energy_released_eV": {"HSE06": 4.87, "DD-r²SCAN": 5.48, "HISS": 5.69, "r²SCAN": 3.91}, "barrier_rests_on_an_extended_curve_in": "HSE06, DD-r²SCAN, HISS and r²SCAN", "barrier_on_the_curves_eV": {"HSE06": "over 2.5", "DD-r²SCAN": "over 2.5", "HISS": "over 2.5", "r²SCAN": "over 2.5"}, "Marcus's_barrier_eV": {"HSE06": "over 2.5", "DD-r²SCAN": "over 2.5", "HISS": "over 2.5", "r²SCAN": "over 2.5"}, "emitted_light_eV": {"HSE06": 4.12, "DD-r²SCAN": 4.68, "HISS": 4.86, "r²SCAN": 3.13}, "its_width_at_0_K_eV": {"HSE06": 0.45, "DD-r²SCAN": 0.46, "HISS": 0.47, "r²SCAN": 0.37}, "absorbed_light_that_frees_the_carrier_eV": {"HSE06": 5.52, "DD-r²SCAN": 6.15, "HISS": 6.38}, "doubts_on_the_cross_section": "In HSE06 the capture releases over three times its relaxation energy, where one vibration gives far too little, and other routes usually take over. The coupling along the line is very weak, as it is where symmetry forbids it, so other vibrations, or a band just past the edge, may carry the capture.", "direct_multiphonon_cross_section_at_300_K_cm²": {"HSE06": "under 1e-24", "DD-r²SCAN": "under 1e-24", "HISS": "under 1e-24"}, "in_HSE06": {"coupling_eV_per_u½Å": 0.0013, "coupling_taken_at": "Hf_i(+1)", "Sommerfeld_factor_at_300_K": 1.0}}, "agreement_between_methods": {"the_level_lies": {"in the gap's upper half": "HSE06, DD-r²SCAN, HISS and r²SCAN"}, "the_lower_barrier_on_the_curves_is": {"the electron's": "HSE06, DD-r²SCAN, HISS and r²SCAN"}, "the_electron's_capture_is": {"inverted": "HSE06, DD-r²SCAN and HISS", "not inverted": "r²SCAN"}, "the_hole's_capture_is": {"inverted": "HSE06, DD-r²SCAN, HISS and r²SCAN"}, "range_of_λ_among_the_hybrids_as_percent_of_its_mean": 9}, "atoms_in_HSE06": {"orbital_that_takes_the_carrier": "By Löwdin's projections at x = 0.5 and one k-point, which can make like atoms differ, it has 33% on Hf1 (mostly d), 23% on Hf3 (mostly d), 7% on Hf5 (mostly d) and 5% on Hf4 (mostly d), and 2% on the half of the atoms that is furthest from the defect.", "bonds_and_near_distances_that_change_most_Å_from_+1_to_0": ["O7–Hf1 2.481 → 2.596", "Hf5–O9 2.124 → 2.213", "Hf6–O7 2.377 → 2.298", "Hf7–O8 2.194 → 2.130", "O2–Hf1 2.150 → 2.209", "Hf2–O5 2.126 → 2.072"], "columns": "atom | place at x = 0, in Å from the defect's middle | move to x = 1, in Å | moments at x = 0 and 1, in μB | Bader charges likewise", "nearest_atoms": ["Hf1 | 0.00 0.00 0.00 | -0.03 0.03 -0.01 | 0.35 0.00 | 1.74 1.48", "O1 | -0.68 -1.28 1.54 | 0.00 0.02 -0.02 | 0.01 0.00 | -1.39 -1.39", "O2 | -1.17 1.72 0.55 | -0.03 0.07 0.10 | 0.03 0.00 | -1.39 -1.40", "O3 | 1.71 1.20 -0.57 | 0.01 -0.01 0.01 | 0.01 0.00 | -1.42 -1.42", "O4 | -0.16 -1.84 -1.13 | 0.01 0.01 -0.01 | 0.01 0.00 | -1.38 -1.38", "O5 | -0.56 0.67 -2.07 | 0.10 0.04 -0.08 | 0.02 0.00 | -1.40 -1.40", "O6 | 1.08 0.98 1.86 | 0.00 0.02 0.03 | 0.01 0.00 | -1.43 -1.43", "O7 | 2.07 -1.33 -0.30 | 0.05 -0.04 -0.04 | 0.01 0.00 | -1.42 -1.42", "Hf2 | 1.27 -0.40 -2.20 | 0.01 0.00 -0.01 | 0.04 0.00 | 2.41 2.43", "Hf3 | -2.42 0.01 1.25 | -0.01 0.03 -0.05 | 0.28 0.00 | 2.44 2.34", "Hf4 | 0.65 2.79 0.71 | -0.01 -0.01 0.00 | 0.02 0.00 | 2.69 2.63", "Hf5 | -1.84 2.22 -1.42 | 0.02 -0.08 0.07 | 0.03 0.00 | 2.75 2.62", "O8 | -3.44 1.09 -0.45 | -0.10 0.02 0.03 | 0.02 0.00 | -1.42 -1.43", "Hf6 | 3.29 -3.00 -1.47 | 0.00 0.00 0.00 | 0.00 0.00 | 2.76 2.76", "Hf7 | -4.48 2.62 0.73 | 0.00 0.01 0.01 | 0.01 0.00 | 2.77 2.76", "O9 | -2.47 3.66 -2.85 | 0.00 -0.03 0.01 | 0.00 0.00 | -1.40 -1.41"]}, "curves_in_HSE06": {"columns": "x | Q in u½Å | the cell's energy in eV above its own minimum, of Hf_i(+1) | of Hf_i(0). Brackets mark a point that the curve leaves out, as one charge's electrons are changing their state there or before it, and a dash one that wasn't obtained.", "points": ["-2.24 | -5.36 | 2.610 | –", "-1.67 | -3.99 | 1.411 | (2.356)", "-1.11 | -2.66 | 0.611 | 1.482", "-0.55 | -1.31 | 0.144 | 0.816", "0.00 | 0.00 | 0.000 | 0.357", "0.25 | 0.60 | 0.029 | 0.207", "0.50 | 1.20 | 0.117 | 0.095", "0.75 | 1.80 | 0.262 | 0.024", "1.00 | 2.39 | 0.467 | 0.000", "1.60 | 3.84 | 1.214 | 0.158", "2.16 | 5.18 | (2.093) | 0.623", "2.71 | 6.48 | – | 1.418", "3.26 | 7.81 | – | 2.616"]}, "host_crystal": {"primitive_cell_Å": ["5.1136 0.0000 -0.0068", "0.0000 5.1816 0.0000", "-0.8647 0.0000 5.2237"], "supercell_matrix": [[-1, 2, -1], [1, 2, 1], [2, -1, -1]], "nearest_image_Å": 12.4, "means_over_directions_in_r²SCAN": {"optical_permittivity": 4.55, "static_permittivity": 17.6, "mean_longitudinal_optical_phonon_meV": 83}, "masses_of_one_band_and_valley_in_HSE06": {"electron": {"density_of_states": 1.6, "harmonic_mean": 1.3}, "hole": {"density_of_states": 3.1, "harmonic_mean": 2.7}}}, "notes_on_the_results": {"notes_with_values_in_HSE06_unless_they_name_another_method": ["This Hf_i(0) lies 0.08 eV above the lowest that was found at that charge, and so is metastable. The level between the two charges' lowest states is at 4.80 eV from the valence band's edge.", "In r²SCAN an atom ended over 0.25 Å from its start, so the values are for another structure than HSE06's.", "In r²SCAN a curve has a hump between the minima, so the straight line is a poor path, and its barriers, phonon energies and cross-sections may be far off."]}, "run_times": ["HSE06 relaxation and search for lower electronic states in our DFT code, 4 runs (145 atoms): 39 to 57 s each on one H200.", "HSE06 in our DFT code: both charges' relaxations, the points of both curves, and the searches for lower electronic states (145 atoms): 242 s on one H200.", "HSE06 relaxation of the perfect supercell, and band edges in the primitive cell, in our DFT code (144 atoms): 19 s on one H200.", "HSE06 electron–phonon couplings with the band edges in our DFT code (145 atoms): 166 s on one H200.", "DD-r²SCAN in our DFT code: both charges' relaxations, the points of both curves, and the searches for lower electronic states (145 atoms): 338 s on one H200.", "DD-r²SCAN relaxation of the perfect supercell, and band edges in the primitive cell, in our DFT code (144 atoms): 17 s on one H200.", "HISS in our DFT code: both charges' relaxations, the points of both curves, and the searches for lower electronic states (145 atoms): 320 s on one H200.", "HISS relaxation of the perfect supercell, and band edges in the primitive cell, in our DFT code (144 atoms): 49 s on one H200.", "r²SCAN in our DFT code: both charges' relaxations, the points of both curves, and the searches for lower electronic states (145 atoms): 1,618 s on 32 vCPUs (AMD EPYC).", "r²SCAN relaxation of the perfect supercell, and band edges in the primitive cell, in our DFT code (144 atoms): 20 s on 32 vCPUs (AMD EPYC)."]}